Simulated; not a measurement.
{"formula": "Mg2TiO4", "space_group": "P4_122", "property": "barrier to an ion's migration", "of": {"ion": "Mg", "charge": 2, "mechanism": "interstitial", "path": "the easiest"}, "method": {"name": "HSE06 in a supercell, on paths from nudged elastic bands in the learned potential PET-MAD", "program": "The DFT code, with UPET 0.3.1 and ASE 3.30 for the paths", "known_error": "In our tests on 21 barriers of charged defects in insulators, nearly all of them vacancies, HSE06 missed the measured one by 0.16 eV on average and was too low in 17, where r²SCAN missed by 0.13 eV."}, "notes": ["The barrier is the least energy, above the lowest form of one isolated interstitial, at which the hops that were found join into an endless path. The energy to make the interstitial, its binding to other defects, and zero-point motion are left out.", "The supercell has 56 atoms and repeats every 8.5 Å, with the crystal's lattice held. The interstitial is made by adding Mg²⁺, against a uniform background charge, so no polaron goes with it. The lattice is r²SCAN's, and HSE06's own could give another barrier. The potential has no notion of charge, so its own energies may be those of another charge.", "The potential's own figures and the hops' lengths come from structures that the learned potential PET-MAD relaxed and DFT didn't. The potential was trained on r²SCAN, and has no notion of charge.", "HSE06 samples the supercell's whole zone with one special k-point.", "Within one search, any second potential only recalculates the energies, with no atom moved, and its figures aren't given here.", "An element's sites are numbered in the order in which the structure lists them.", "The search follows a limited number of forms and hops, and can miss a lower path.", "Fixed settings of the search for hops, unless a run says otherwise: BFGS relaxes the defect's forms to 0.015 eV/Å or for 150 steps, whichever comes first. Each hop is first relaxed halfway along, in up to 5 of the roomiest ways past the atoms in between. Only hops that may bear on a barrier, and a few more, get a band, by one of those ways. Another way gets one only if its middle lies below that band's top, so a lower way can be missed. A band starts with 5 to 9 images between its ends, and has springs of 1 eV/Å² and the improved tangent. FIRE moves it to 0.3 eV/Å or for 25 steps, and then, with its top image climbing and looser limits for the others, to 0.04 eV/Å or for 80 steps. A band that passes a resting place is split there. A top image that hasn't settled is then moved on its own, by BFGS. A hop is given up if its ends relax to other places, if over 0.12 eV/Å is left on its top image, or if an atom jumps over 2.2 Å between images. In a larger cell BFGS relaxes each form and saddle to 0.01 eV/Å or for 110 steps, with a saddle kept from moving along its unstable mode, or along its band if none is found. It counts as lost there if its fastest atom's distance to one of its 4 nearest neighbours changes by over 0.3 Å. Any band still running 120 minutes into the search is stopped, and so is any relaxation at 180 minutes.", "Fixed settings of the denser bands in PET-MAD: up to 12 hops that still have no saddle, and may decide the easiest path or the barrier that was asked for, get such bands from two starts, and keep the lower. Those have 7 to 35 images between their ends, whatever number the run has set, and springs of 5 eV/Å². FIRE moves them whole for up to 250 steps, and only then do their top images climb, by BFGS. They are given up 220 minutes into the search, and in this potential the search's other two limits on time are 180 minutes longer than usual.", "Fixed settings of DFT's correction of a hop: it takes up to 10 quasi-Newton steps, which start from the potential's force constants and move no atom over 0.2 Å. They end once the next is predicted to change the energy by under 0.02 eV, or 0.06 after the last that is allowed, and that change is added. A saddle whose first forces reach 0.15 eV/Å (rms) is also tested by a step off it, if any step is left. HSE06 takes its own such steps after the semilocal functional's, from that one's geometry and force constants wherever it has settled the cell.", "The remaining notes are on the crystal's structure and ground state.", "In a wide-gap oxide of Ti, V, Nb, Ta, Mo or W, the gap in r²SCAN is typically 0 to 15% below the measured edge of absorption, by our tests."], "caution": "Some of these results are doubtful; see the notes after them.", "values": {"barrier_eV": 0.25, "path_crosses_the_crystal": "along c", "hops_calculated_in_DFT": [{"between": "form A and form A", "atoms_move_in_step": false, "atoms_move_by_Å": [1.42, 1.42], "saddle_above_the_lowest_form_eV": 0.18}, {"between": "form A and form A", "atoms_move_in_step": false, "atoms_move_by_Å": [1.5, 1.5, 0.91], "saddle_above_the_lowest_form_eV": 0.25}, {"between": "form A and form B", "atoms_move_in_step": false, "atoms_move_by_Å": [1.46, 1.42], "saddle_above_the_lowest_form_eV": 0.37}, {"between": "form A and form B", "atoms_move_in_step": false, "atoms_move_by_Å": [1.5, 1.48, 0.84], "saddle_above_the_lowest_form_eV": 0.39}], "energy_above_the_lowest_form_eV": {"the form that turned up along a path": 0.0, "form A": 0.03, "form B": 0.19}, "neighbours_of_the_ion_that_moves_fastest_at_the_saddle": {"at_the_limiting_saddle": "3 O at 1.85 to 1.96 Å and 2 Mg at 2.62 to 3.03 Å", "nearest_other_atom_there": "O at 2.66 Å", "nearest_O_there_had_they_not_moved": "1.68 to 2.01 Å"}, "by_the_learned_potential_alone": {"barrier_without_size_correction_eV": null, "energies_along_the_limiting_hop_without_size_correction_eV": [0.09, 0.22, 0.37, 0.28, 0.19, 0.28, 0.37, 0.23, 0.1]}}, "structure": {"cell": {"a": 5.978, "c": 8.396}, "sites": [["Mg", "4a", 0, 0.2485, 0], ["Mg", "4c", 0.2521, 0.2521, 0.375], ["Ti", "4b", 0.5, 0.2365, 0], ["O", "8d", 0.0266, 0.2627, 0.7523], ["O", "8d", 0.2607, 0.4831, 0.9834]], "relaxed_in": "r²SCAN", "starting_structure": "a calculated one from the Materials Cloud three-dimensional crystals database, as copied in the data set Massive Atomic Diversity"}, "ground_state": {"method": "r²SCAN", "program": "dft", "energy_above_hull_meV_per_atom": 5, "magnetic_order": "none"}, "notes_on_the_results": {"notes": ["As the potential relaxes it in this supercell, without DFT, the interstitial can rest in several forms. The lowest turned up only along one of the paths, and is a pair of Mg atoms 2.59 Å apart, in place of one on a site of Mg2. Form A, which is 0.09 eV higher, is a pair of Mg atoms 2.57 Å apart, in place of one on a site of Mg2. Form B, which is 0.24 eV higher, is a pair of Mg atoms 2.55 Å apart, in place of one on a site of Mg2. Form C, which is 0.69 eV higher, is at (0.25, 0.50, 0.25), with 6 O at 2.05 to 2.09 Å, 4 Ti at 2.98 to 3.08 Å, 2 Mg at 2.26 Å and 1 more Mg at 2.98 Å.", "The path passes a resting place that DFT didn't calculate, and that the potential, on a structure that it alone relaxed, puts within 0.19 eV of the lowest form. If DFT had it lower than that form, the barrier would be higher by the difference.", "The barrier isn't corrected for the strain between the defect and its periodic copies, which is often worth 0.1 eV. The potential's correction, from a cell of 280 atoms (15.8 Å), wasn't applied, since its energies shift there against each other by up to 0.40 eV, which is more than strain would explain, so the cell's size may matter more than usual. With the larger cell's energies, the potential's own barrier would go from 0.37 to 0.25 eV. No elastic band was run there, and its forms and saddles were only relaxed again, so one of them may have turned into another.", "In the potential, and before any correction for the cell's size, the limiting hop has a resting place on the way, 0.18 eV below the saddle.", "For comparison, r²SCAN by the DFT code puts the limiting saddle 0.25 eV above the same form of the interstitial, in the same supercell, where HSE06 has 0.25.", "On the interstitial as r²SCAN had relaxed it, HSE06 found forces of 0.16 eV/Å (rms), and took 1 step, which moved atoms by up to 0.02 Å. On the saddle as r²SCAN had relaxed it, HSE06 found forces of 0.14 eV/Å (rms), and took 1 step, which moved atoms by up to 0.02 Å.", "Of 17 candidate hops, the potential has a finished band for 10. The search dropped 1 of the 17 beforehand, for lying over about 5 eV halfway or for sliding to another resting place. With no correction for the cell's size, it has the limiting hop's top at 0.37 eV. The lowest hops that this calculation left to the potential are one from form B to form B, in which 3 atoms move, but not in step, by 1.48, 1.48 and 0.79 Å, with its top at 0.61 eV; one from form A to form C, in which 3 atoms move, but not in step, by 2.14, 1.82 and 1.42 Å, at 0.77 eV; one from form B to form C, in which 3 atoms move, but not in step, by 2.17, 1.82 and 1.46 Å, at 0.77 eV. Those with no finished band include one from form A to form C, of 1.42 Å, whose roughly relaxed middle lies at 0.55 eV (though its saddle is probably over 0.69).", "The potential's own barrier has no value, since the interstitial's forms shift against each other by 0.25 eV between supercells of 56 and 280 atoms. Taken as they stand, its energies give 0.37 eV in this supercell."]}, "run_times": {"this_property": ["HSE06 single point, 17 runs: from 20 s to 32 s (both of those: 57 atoms, 1 k-point, charged cell) on 16 vCPUs (AMD EPYC), summing to 7.2 min.", "r²SCAN single point, 21 runs: from 10 s to 18 s (both of those: 57 atoms, 1 k-point, charged cell) on 4 vCPUs (AMD EPYC), summing to 5.0 min.", "The learned potential PET-MAD, relaxations and nudged elastic bands for an interstitial's hops, then single points of the smaller cell in PET-OMat (57 atoms, at least 10 paths, minima and saddles relaxed again with 281 atoms): 50 min on 16 vCPUs (AMD EPYC).", "The learned potential PET-MAD, finite-difference Hessian to precondition DFT's steps, 7 runs (57 atoms): 48 to 74 s each on 4 vCPUs (AMD EPYC), summing to 7.3 min.", "Together these used 16 vCPU-hours."]}}